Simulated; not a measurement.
{"formula": "Na2LiHgCl5", "space_group": "Cmc2_1", "property": "electric field gradients and quadrupole couplings", "method": {"name": "r²SCAN+rVV10", "program": "dft", "known_error": "These runs use's own PAW data, which differ from the ground state's."}, "notes": ["The gradients are for atoms at rest. Vzz is the tensor's principal value of largest size. A coupling is the size of eQVzz/h, for the isotope's tabulated quadrupole moment Q (Stone, IAEA, INDC(NDS)-0833, 2021). A site's number counts its element's sites in the structure's order.", "Spin–orbit coupling is left out, which can move the gradients at and beside Hg. In our tests it moved some heavy elements' by next to nothing, and Bi's in Bi₂Se₃ by over half.", "We haven't compared a gradient at Hg with measurement, so the known error doesn't cover it.", "The remaining notes are on the crystal's structure and ground state.", "The gap of a halide in r²SCAN+rVV10 is typically 25 to 35% too narrow, by our tests."], "caution": "Some of these results are doubtful; see the notes after them.", "values": {"sites": {"Na1": {"Vzz_1e21_V_per_m2": 0.43, "asymmetry": 0.65, "isotope": "23Na", "quadrupole_coupling_size_MHz": 1.08, "highest_NQR_line_MHz": 0.579}, "Na2": {"Vzz_1e21_V_per_m2": 0.58, "asymmetry": 0.77, "isotope": "23Na", "quadrupole_coupling_size_MHz": 1.46, "highest_NQR_line_MHz": 0.799}, "Li": {"Vzz_1e21_V_per_m2": 0.077, "asymmetry": 0.93, "isotope": "7Li", "quadrupole_coupling_size_MHz": 0.074, "highest_NQR_line_MHz": 0.042}, "Hg": {"Vzz_1e21_V_per_m2": -10.6, "asymmetry": 0.24, "Vzz_axis": "along b (towards a neighbouring Cl)", "isotope": "201Hg", "quadrupole_coupling_size_MHz": 99.3, "highest_NQR_line_MHz": 50.1}, "Cl1": {"Vzz_1e21_V_per_m2": 8.36, "asymmetry": 0.13, "isotope": "35Cl", "quadrupole_coupling_size_MHz": 16.5, "highest_NQR_line_MHz": 8.28}, "Cl2": {"Vzz_1e21_V_per_m2": -6.59, "asymmetry": 0.47, "isotope": "35Cl", "quadrupole_coupling_size_MHz": 13.0, "highest_NQR_line_MHz": 6.75}, "Cl3": {"Vzz_1e21_V_per_m2": -4.14, "asymmetry": 0.27, "isotope": "35Cl", "quadrupole_coupling_size_MHz": 8.18, "highest_NQR_line_MHz": 4.14}, "Cl4": {"Vzz_1e21_V_per_m2": 9.38, "asymmetry": 0.19, "isotope": "35Cl", "quadrupole_coupling_size_MHz": 18.5, "highest_NQR_line_MHz": 9.32}, "Cl5": {"Vzz_1e21_V_per_m2": -1.42, "asymmetry": 0.13, "isotope": "35Cl", "quadrupole_coupling_size_MHz": 2.81, "highest_NQR_line_MHz": 1.41}}}, "structure": {"cell": {"a": 3.904, "b": 16.168, "c": 12.789}, "sites": [["Na", "4a", 0, 0.0865, 0], ["Na", "4a", 0, 0.1274, 0.3451], ["Li", "4a", 0, 0.4439, 0.2291], ["Hg", "4a", 0, 0.2191, 0.6276], ["Cl", "4a", 0, 0.0575, 0.6268], ["Cl", "4a", 0, 0.2704, 0.9811], ["Cl", "4a", 0, 0.2969, 0.2744], ["Cl", "4a", 0, 0.3762, 0.6579], ["Cl", "4a", 0, 0.5036, 0.3915]], "relaxed_in": "r²SCAN+rVV10", "starting_structure": "a calculated one from the Alexandria database"}, "ground_state": {"method": "r²SCAN+rVV10", "program": "dft", "energy_above_hull_meV_per_atom": 44, "magnetic_order": "none"}, "notes_on_the_results": {"notes": ["Where the asymmetry is near 1, Vzz's sign and axis say little.", "The remaining notes are on the crystal's structure and ground state.", "The crystal's relaxation moved far from the starting structure."]}, "run_times": {"this_property": ["r²SCAN+rVV10 single point with electric field gradients (18 atoms, 120 k-points): 76 s on 4 vCPUs (Intel Xeon)."]}}